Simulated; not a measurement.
{"formula": "Hf6MnPt2", "space_group": "Amm2", "property": "relaxed structure and formation energy", "method": {"name": "r²SCAN", "program": "dft", "known_error": "On magnetic metals in our tests, it missed measured formation enthalpies by 0.08 eV per atom and volumes by 2% on average. Its competing phases and elements may have used any of our builds. Put on one zero, their energies agreed within 0.13 meV per atom in nine of ten, but about one magnetic run in fifty ended in another state."}, "notes": ["A learned potential took the relaxation's first steps, and DFT finished it. No distortion of lower symmetry was looked for, except any that an order of spins or orbitals brings, so the crystal may be unstable against one.", "The values with spin–orbit coupling rest on a further run, with no atom moved and the spins started along c. All the others leave it out.", "The hull is built from a list of measured and predicted phases of these elements, in the same method. Most of those were relaxed by a learned potential and then loosely by DFT, which in a few left the potential's cell as it was.", "In our tests the cohesive energies of 22 transition metals missed by 0.4 eV per atom on average, and a compound carries its elements' errors in proportion.", "The states at the Fermi level are averaged over about 0.1 eV.", "A label such as Hf1 counts that element's sites, in the structure's order.", "The formation energy is relative to hcp Hf, antiferromagnetic δ-Mn (lower in r²SCAN than its usual form) and fcc Pt.", "Our list of phases has no other structure of this formula, so none was compared."], "caution": "Some of these results are doubtful; see the notes after them.", "values": {"formation_energy_eV_per_atom": -0.474, "energy_above_hull_meV_per_atom": 122, "cohesive_energy_eV_per_atom": 6.34, "band_gap_eV": 0.0, "states_at_fermi_level_per_eV_per_atom": 0.99, "unenhanced_sommerfeld_coefficient_mJ_per_K2_per_mol_of_atoms": 2.33, "density_g_per_cm3": 14.6, "volume_Å3_per_atom": 19.16, "magnetic_order": "ferrimagnetic", "kind_of_order_is_decided_in_this_method": false, "net_moment_μB_per_formula_unit": 0.05, "formation_energy_with_spin_orbit_eV_per_atom": -0.48, "band_gap_with_spin_orbit_eV": 0.0, "states_at_fermi_level_with_spin_orbit_per_eV_per_atom": 0.99, "dimensions_of_bonding": 3, "is_polar": true, "nearest_neighbours_Å": {"Hf–Mn": 2.53, "Hf–Pt": 2.75}, "neighbours": {"Hf1": "1 Mn at 2.77 Å, 4 Pt at 2.85 Å and 10 Hf at 3.16 to 3.76 Å", "Hf2": "2 Mn at 2.59 Å (82° apart), 2 Pt at 3.09 Å and 10 Hf at 3.09 to 3.40 Å", "Hf3": "4 Pt (2 at 2.77 and 2 at 3.04 Å), 9 Hf at 3.15 to 3.76 Å and 1 Mn at 3.29 Å", "Hf4": "2 Mn at 2.53 Å, 2 Pt at 2.75 and 3.03 Å and 9 Hf at 3.09 to 3.40 Å", "Mn": "9 Hf (7 at 2.53 to 2.77 and 2 at 3.29 Å)", "Pt": "9 Hf at 2.75 to 3.09 Å and 2 Pt at 3.40 Å"}, "shortest_distances_of_other_pairs_Å": {"Mn–Mn": 3.4}, "lowest_mixture_of_other_formulas": [{"formula": "Hf2Pt", "space_group": "Fd-3m", "share_of_atoms": 0.667, "formation_energy_eV_per_atom": -0.846, "structure_is_by_analogy": true}, {"formula": "HfMn2", "space_group": "P6_3/mmc", "share_of_atoms": 0.167, "formation_energy_eV_per_atom": -0.192, "structure_is_from": "the Materials Project"}, {"formula": "Hf", "share_of_atoms": 0.167}], "energy_above_that_mixture_meV_per_atom": 122}, "structure": {"cell": {"a": 3.399, "b": 13.745, "c": 7.383}, "sites": [["Hf", "2a", 0, 0, 0], ["Hf", "2b", 0.5, 0, 0.3604], ["Hf", "4d", 0, 0.1927, 0.3613], ["Hf", "4e", 0.5, 0.1294, 0.7031], ["Mn", "2a", 0, 0, 0.6247], ["Pt", "4e", 0.5, 0.1622, 0.0709]], "relaxed_in": "r²SCAN", "before_relaxation": {"source": "a calculated one from the Alexandria database", "space_group": "Amm2", "cell": {"a": 3.391, "b": 13.761, "c": 7.44}, "sites": [["Hf", "2a", 0, 0, 0], ["Hf", "2b", 0.5, 0, 0.3614], ["Hf", "4d", 0, 0.1934, 0.366], ["Hf", "4e", 0.5, 0.1293, 0.7043], ["Mn", "2a", 0, 0, 0.6258], ["Pt", "4e", 0.5, 0.1622, 0.0726]]}}, "notes_on_the_results": {"notes": ["The magnetic order is undecided, since the lowest states are too close to rank with confidence. DFT often gives a metal weak moments that the real one lacks, so this one's may not be real."]}, "run_times": {"relaxation_and_ground_state": ["The learned potential PET-OMat, first guess at the structure, which DFT may not use (9 atoms): 8 s on 4 vCPUs (Intel Xeon).", "r²SCAN single point, 9 runs (9 atoms): from 20 s (192 k-points, light settings) to 1.7 min (256 k-points, spin-polarised, light settings) on 4 vCPUs, summing to 8.8 min.", "r²SCAN single point, 9 runs (spin-polarised): from 31 s (18 atoms, 96 k-points, light settings) to 2.2 min (18 atoms, 288 k-points) on 16 vCPUs (AMD EPYC), summing to 8.8 min.", "r²SCAN relaxation, 2 runs (9 atoms, spin-polarised): 56 s (210 k-points, 7 steps) and 89 s (192 k-points, 11 steps) on 16 vCPUs (AMD EPYC).", "r²SCAN single point, 5 runs (spin-polarised, light settings): from 92 s (18 atoms, 96 k-points) to 6.5 min (36 atoms, 64 k-points) on 16 vCPUs (AMD EPYC), summing to 19 min.", "r²SCAN single point with band energies (9 atoms, 576 k-points, bands at 215 k-points, spin-polarised): 86 s on 16 vCPUs (AMD EPYC).", "r²SCAN single point with density of states (9 atoms, 144 k-points, 1,152-point k-mesh for the density of states, spin-polarised): 22 s on 16 vCPUs (AMD EPYC).", "r²SCAN+SOC single point with density of states (9 atoms, 144 k-points, 1,152-point k-mesh for the density of states): 1.9 min on 16 vCPUs (AMD EPYC).", "Together these used 9.6 vCPU-hours."]}}